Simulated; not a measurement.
{"formula": "Mg4SnSe6", "space_group": "Cc", "property": "point defect", "of": {"defect": "Se vacancy", "site": ["Se", "4a", 0.1172, 0.2661, 0.2883]}, "method": {"name": "r²SCAN+rVV10 supercell at one k-point, searched from several starting structures in PBEsol, corrected for its size, and set against HSE06's band edges", "program": "VASP 6.6.1, with our DFT code for the band edges and the permittivity, and pydefect 0.10.1 for the correction", "known_error": "Seven anion vacancies' levels were 0.6 eV from measured ones on average; formation energies were 0.5 eV off for Schottky and Frenkel pairs, nearly all in halides, and a like calculation of neutral oxygen vacancies was 0.8 eV off."}, "notes": ["The remaining notes are on the crystal's structure and ground state.", "The gap in r²SCAN+rVV10 is typically 20 to 30% too narrow, by our tests."], "caution": "Some of these results are doubtful; see the notes after them.", "structure": {"cell": {"a": 12.886, "b": 7.339, "c": 13.01, "beta": 108.16}, "sites": [["Mg", "4a", 0, 0.1007, 0], ["Mg", "4a", 0.1253, 0.1031, 0.7897], ["Mg", "4a", 0.152, 0.3814, 0.4848], ["Mg", "4a", 0.3499, 0.1494, 0.1223], ["Sn", "4a", 0.4153, 0.2772, 0.7435], ["Se", "4a", 0.0331, 0.2228, 0.5891], ["Se", "4a", 0.1172, 0.2661, 0.2883], ["Se", "4a", 0.1707, 0.266, 0.9825], ["Se", "4a", 0.3288, 0.0164, 0.8035], ["Se", "4a", 0.345, 0.2156, 0.5418], ["Se", "4a", 0.3928, 0.4018, 0.2919]], "relaxed_in": "r²SCAN+rVV10", "starting_structure": "a calculated one from the Alexandria database"}, "values": {"host_band_gap_eV": 2.68, "stable_charges": [2, 0], "further_charges_may_be_stable": true, "transition_levels": [{"charges": "+2/0", "above_valence_band_eV": 0.65, "below_conduction_band_eV": 2.03}], "formation_energy_with_fermi_level_at_valence_band_top_eV": {"+2": -0.48, "+1": 0.2, "0": 0.82}, "formation_energy_with_fermi_level_in_mid_gap_eV": 0.82, "growth_for_these_energies": {"favours_the_defect": "most", "chemical_potentials_from_elements_at_0_K_eV": {"Se": -0.37}, "in_equilibrium_with": ["the phases into which the crystal would decompose, in its place", "solid SnSe₂ from the Materials Project", "solid SnSe from the Materials Project"]}, "opposite_growth": {"chemical_potentials_from_elements_at_0_K_eV": {"Se": -0.07}, "in_equilibrium_with": ["the phases into which the crystal would decompose, in its place", "solid MgSe from the Materials Project", "solid MgSe₂ from the Materials Project"], "adds_to_formation_energy_eV": 0.31}, "capture_of_a_carrier": {"charge_before": 2, "captures": "electron", "zero_phonon_line_eV": 2.0, "relaxation_energy_eV": 1.34, "mean_phonon_energy_meV": 15, "huang_rhys_factor": 92.3, "classical_barrier_to_nonradiative_capture_eV": 0.08, "emission_peak_if_radiative_eV": 0.66, "emission_width_at_300_K_eV": 0.63}}, "ground_state": {"method": "r²SCAN+rVV10", "program": "our DFT code", "energy_above_hull_meV_per_atom": 100, "magnetic_order": "none"}, "notes_on_the_results": {"notes": ["Charges from +2 to 0 were calculated, in a supercell of 66 atoms whose images lie 12.8 Å apart. There, at one mean-value k-point, away from Γ, VASP relaxed eleven defect structures with PBEsol, and then, with r²SCAN+rVV10, the best at each charge that the defect held. A relaxation stops, often at its first step in the second functional, once it is predicted to gain under 4 meV more in the first or 8 meV in the second, and that gain is counted. One that runs out of steps may have up to 50 meV left. The size correction (after Kumagai and Oba) uses a static permittivity of 9.3 to 11.1 by axis. Of three sites it is on the one that is lowest at a charge of +2, by 0.15 and 0.66 eV in PBEsol. Its other charges were started only there, and on another site its levels may differ. Of the six sites that Se has, only three were calculated.", "Aligned by the mean electrostatic potential, HSE06's valence-band top lies 0.32 eV below r²SCAN+rVV10's, and its conduction-band bottom 0.15 eV above r²SCAN+rVV10's, whose gap is 2.22 eV with the supercell's settings. These values leave out spin–orbit coupling, which narrows the ground state's gap by 0.07 eV. Unless it is said below, a deep level stays put while those edges move, so its depth changes by that edge's shift.", "The level (+2/0) takes more than one electron at once, but there the charge +1 lies 0.03 eV higher, so near that a negative U isn't shown.", "At a charge of +2, one Mg atom nearby moves 1.5 Å away from the site, and then has 4 Se at 2.57 to 2.80 Å. At a charge of 0, one Sn atom nearby moves 1.0 Å towards the site, and then has 3 Se at 2.59 to 2.67 Å and 1 Mg at 3.10 Å.", "These energies put the crystal 100 meV per atom above its competing phases of other formulas, so it is taken as level with them, which narrows the chemical potentials' range or fixes them.", "At a charge of +2 the defect can capture an electron from the conduction-band bottom, which frees 2.00 eV. The atoms then move, by 10.5 amu^½ Å in mass-weighted distance, and give 1.34 eV to phonons, so the emission peaks at 0.66 eV. Of that relaxation, 0.14 eV is the correction for the cell's size, mostly for the ions' polarisation beyond it. The motion and its forces are only those within the cell. By the forces that set off that motion, the phonons' mean energy is 15 meV, and so the Huang–Rhys factor is 92. That makes the band 0.33 eV wide at half its height in the cold, and 0.63 eV at 300 K. The two states' parabolas cross 0.08 eV up, which is the classical barrier to capture without light. Any error in HSE06's gap passes into these energies. This capture is at the level (+2/+1), 0.68 eV above the valence-band top and 2.00 eV below the conduction-band bottom. That isn't among the levels above, since the state at a charge of +1 misses being stable by 0.03 eV where it comes nearest. In that state, with one unpaired electron and 60% of the atoms' spin on one Sn and one Se, one Mg atom nearby moves 1.3 Å away from the site, and then has 4 Se at 2.57 to 2.82 Å. Stiff modes rule the phonons' mean energy, so the Huang–Rhys factor is a lower bound. In our tests in GaN, this method's emission peaks were 0.15 to 0.9 eV too low.", "No run was made at a negative charge, since the search stops where PBEsol shows no level of the defect's own for more electrons, so such a state isn't ruled out.", "With the Fermi level less than 0.24 eV above the valence-band top its energy is below zero, so it would form until it had pushed the Fermi level back. No growth is in equilibrium with so unstable a crystal. Its own atoms' chemical potentials are on average 0.10 eV higher than those that are used, and one element's may be many times that, which would shift the formation energies, but not the levels.", "Only the nearest neighbours are listed, so longer bonds may be left out. HSE06 often makes so wide a gap too narrow, by a few tenths of an eV or, in the widest, by over 2 eV, so levels may lie further from one edge or both than is given, and one just inside the true gap may be missed. The edges' error also passes into the formation energies of charged states, and of those with a shallow or localised carrier."]}, "run_times": {"this_property": ["Our DFT code, r²SCAN single point (22 atoms, 18 k-points): 14 s on 4 vCPUs (AMD EPYC).", "Our DFT code, r²SCAN single point (22 atoms, 64 k-points): 22 s on 16 vCPUs (Intel Xeon).", "Our DFT code, r²SCAN single point with band energies, 4 runs (22 atoms): from 17 s (32 k-points, bands at 4 k-points) to 44 s (18 k-points, bands at 61 k-points) on 16 vCPUs (Intel Xeon), summing to 1.9 min.", "Our DFT code, HSE06 single point with band energies (22 atoms, 18 k-points, bands at 1 k-point): 2.5 min on 32 vCPUs (Intel Xeon).", "Our DFT code, r²SCAN DFPT Γ-point phonons, permittivity and Born charges with their ground state (22 atoms, 30 k-points, further k-points of its own for the field's response): 5.4 min on 16 vCPUs (Intel Xeon).", "pydefect, finite-size charge corrections, 11 runs: 2 to 3 s each on 4 vCPUs (AMD EPYC), summing to 27 s.", "Its runs, timed or not, include those on the perfect crystal, and any on an element, but not those behind its hull of competing phases."]}}